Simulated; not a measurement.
{"formula": "SrPu3Br8", "space_group": "R-3m", "property": "relaxed structure and formation energy", "method": {"name": "r²SCAN+rVV10", "program": "dft", "known_error": "On compounds of Pa to Cm in our tests, with or without rVV10, it missed over 50 measured formation enthalpies by 0.07 to 0.08 eV per atom and 147 volumes by 2.2% on average."}, "notes": ["The values with spin–orbit coupling rest on a further run, with no atom moved and the spins started along c. All the others leave it out. With Pa to Cm we haven't tested the coupling's effect on the formation energy against measurement, and it can differ much between functionals and between programs.", "The hull is built from a list of measured and predicted phases of these elements, in the same method. Most of those were relaxed by a learned potential and then loosely by DFT, which in a few left the potential's cell as it was.", "In our tests the cohesive energies of Th to Cm missed by up to 1 eV per atom.", "The density takes Pu's mass number as 244.", "A label such as Br1 counts that element's sites, in the structure's order.", "Our list of phases has no other structure of this formula, so none was compared.", "A partly filled 5f shell has several states in r²SCAN, and a calculation can end in one that is up to 0.1 eV per atom above the lowest, with another gap and another ranking of the magnetic orders. In our tests, r²SCAN's volumes for metals with moments on plutonium ran from 6% too small to 10% too large. In our tests, r²SCAN put plutonium's dihalides, Pu₂Cl₅ and Pu₂Br₅ 50 to 150 meV per atom below mixtures of the metal and the trihalide. That is doubtful, since a study of the phase diagram of Pu and PuCl₃ found no lower chloride (Los Alamos report LADC-5728).", "The moments on plutonium are the spins alone, without the orbital moment, which opposes the spin and is usually as large or larger. The real moments on plutonium, and their order, may be quite different, and in many such metals they vanish. With five 5f electrons plutonium's real moment is about 1 μB at most, and with six it is zero, so a larger spin here doesn't mean a larger real moment.", "Plutonium has no stable isotope, so this crystal is radioactive.", "Without a U, r²SCAN+rVV10 can turn an insulating oxide or halide with moments into a metal.", "r²SCAN+rVV10 can give a metal moments that are too large, or that the real one lacks, and can choose the wrong order."], "caution": "Some of these results are doubtful; see the notes after them.", "structure": {"cell": {"a": 8.985, "c": 17.748}, "sites": [["Sr", "3a", 0, 0, 0], ["Pu", "9e", 0.5, 0, 0], ["Br", "6c", 0, 0, 0.247], ["Br", "18h", 0.1654, 0.8346, 0.5795]], "relaxed_in": "r²SCAN+rVV10", "before_relaxation": {"source": "a calculated one from the Alexandria database", "space_group": "R-3m", "cell": {"a": 8.718, "c": 20.543}, "sites": [["Sr", "3a", 0, 0, 0], ["Pu", "9e", 0.5, 0, 0], ["Br", "6c", 0, 0, 0.2543], ["Br", "18h", 0.1633, 0.8367, 0.5859]]}}, "values": {"formation_energy_eV_per_atom": -1.908, "energy_above_hull_meV_per_atom": 60, "cohesive_energy_eV_per_atom": 3.98, "band_gap_eV": 0.0, "states_at_fermi_level_per_eV_per_atom": 0.11, "unenhanced_sommerfeld_coefficient_mJ_per_K2_per_mol_of_atoms": 0.27, "density_g_per_cm3": 5.86, "volume_Å3_per_atom": 34.47, "magnetic_order": "ferromagnetic", "kind_of_order_is_decided_in_this_method": false, "net_moment_μB_per_formula_unit": 18.0, "formation_energy_with_spin_orbit_eV_per_atom": -1.823, "band_gap_with_spin_orbit_eV": 0.0, "states_at_fermi_level_with_spin_orbit_per_eV_per_atom": 0.35, "dimensions_of_bonding": 2, "is_polar": false, "nearest_neighbours_Å": {"Pu–Br": 3.01, "Sr–Br": 3.04}, "neighbours": {"Sr": "6 Br at 3.04 Å [SrBr₆ octahedron, angles 84 to 96°]", "Pu": "6 Br at 3.01 Å [PuBr₆ octahedron, angles 84 to 96°]", "Br1": "3 Pu at 3.01 Å", "Br2": "2 Pu at 3.01 Å and 1 Sr at 3.04 Å"}, "lowest_mixture_of_other_formulas": [{"formula": "Pu3Br7", "space_group": "P6_3mc", "share_of_atoms": 0.714, "formation_energy_eV_per_atom": -1.907, "structure_is_from": "Alexandria"}, {"formula": "SrBr2", "space_group": "P4/n", "share_of_atoms": 0.25, "formation_energy_eV_per_atom": -2.424, "structure_is_from": "the Materials Project"}, {"formula": "Pu", "share_of_atoms": 0.036}], "energy_above_that_mixture_meV_per_atom": 60}, "notes_on_the_results": {"notes": ["DFT reaches this structure both by itself and after a learned potential has taken the relaxation's first steps. No distortion of lower symmetry was looked for, except any that an order of spins or orbitals brings, so the crystal may be unstable against one.", "The states at the Fermi level are averaged over about 0.1 eV. Its bands overlap so little that this average may be what gives it most of them, so they and the Sommerfeld coefficient are only rough.", "Through its 6 Br, Sr shares edges with 6 Pu. Through its 6 Br, Pu shares edges with 2 Sr and 4 Pu.", "The strongest bonds, judged by their lengths, form layers, and the shortest contact between those is Br–Br at 3.82 Å.", "The formation energy is relative to fcc Sr (ferromagnetic in r²SCAN+rVV10, unlike the real metal; the moments lower that metal by about 8 meV per Sr atom), distorted δ-Pu (not its usual form, antiferromagnetic in r²SCAN+rVV10, unlike the real metal) and solid Br₂.", "The magnetic order is undecided, since the lowest states are too close to rank with confidence.", "The gap depends on the order: in r²SCAN+rVV10 and on the same k-points, another state, with opposed spins and no net moment, has a gap of 0.21 eV.", "Any gap is under 0.05 eV, as the valence and conduction bands touch or nearly do. They are at most 0.01 eV apart. DFT can miss strong correlation in the 5f bands of plutonium, so the real states at the Fermi level may be quite different.", "With spin–orbit coupling it has no gap, as the valence and conduction bands, of both spins together, overlap by at least 0.15 eV. Without it there is none, as they touch."]}, "run_times": {"relaxation_and_ground_state": ["The learned potential PET-OMat, first guess at the structure, which DFT may not use (12 atoms): 12 s on 4 vCPUs (AMD EPYC).", "r²SCAN+rVV10 single point, 3 runs (12 atoms, spin-polarised): from 77 s (4×4×4 k-mesh, light settings) to 3.9 min (25 k-points) on 4 vCPUs (Intel Xeon), summing to 8.3 min.", "r²SCAN+rVV10 single point, 12 runs (spin-polarised, light settings): from 18 s (12 atoms, 96 k-points) to 3.6 min (48 atoms, 32 k-points) on 16 vCPUs (Intel Xeon), summing to 13 min.", "r²SCAN+rVV10 relaxation, 7 runs (spin-polarised): from 63 s (12 atoms, 50 k-points, 2 steps) to 5.9 min (24 atoms, 200 k-points, 2 steps) on 16 vCPUs, summing to 21 min.", "r²SCAN+rVV10 single point with band energies, 3 runs (12 atoms, 400 k-points, spin-polarised): from 52 s (bands at 12 k-points) to 3.6 min (bands at 91 k-points) on 16 vCPUs, summing to 6.5 min.", "r²SCAN+rVV10 single point with density of states (12 atoms, 50 k-points, 400-point k-mesh for the density of states, spin-polarised): 55 s on 16 vCPUs (Intel Xeon).", "r²SCAN+rVV10+SOC single point with density of states (12 atoms, 50 k-points, 400-point k-mesh for the density of states): 8.4 min on 16 vCPUs (Intel Xeon).", "r²SCAN+rVV10+SOC single point with band energies (12 atoms, 50 k-points, bands at 15 k-points): 4.1 min on 16 vCPUs (Intel Xeon).", "Together these used 15 vCPU-hours."]}}